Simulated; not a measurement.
{"formula": "Sr2B5O9(OH)·H2O", "space_group": "P1", "property": "surface energy and band edges", "of": {"face": "(0 0 1)", "terminations": ["O, with Sr at 0.81 Å beneath it as cut", "O, with BO2 at 0.12 Å beneath it as cut"]}, "method": {"name": "r²SCAN on a slab", "program": "dft"}, "notes": ["The cut breaks 10.8 Sr–O (2.57 to 2.79 Å) and 2.7 B–O (1.51 Å) bonds per nm², besides 2.7 Sr–O (3.08 Å) contacts, for the two new faces together.", "The slab's two sides differ, so its energy and stress are their means, and any pair of numbers is in the order of the terminations.", "The slab is bare and stoichiometric. A learned potential (PET-OMat) chose its cut.", "The remaining notes are on the crystal's structure and ground state.", "The gap in r²SCAN is typically 20 to 30% too narrow, by our tests."], "caution": "Some of these results are doubtful; see the notes after them.", "structure": {"cell": {"a": 6.495, "b": 6.512, "c": 11.329, "alpha": 88.33, "beta": 86.12, "gamma": 61.37}, "sites": [["Sr", "1a", 0, 0, 0], ["Sr", "1a", 0.0033, 0.813, 0.4759], ["Sr", "1a", 0.4132, 0.9532, 0.6879], ["Sr", "1a", 0.4126, 0.4544, 0.1946], ["H", "1a", 0.925, 0.6468, 0.7259], ["H", "1a", 0.9633, 0.2597, 0.2273], ["H", "1a", 0.8685, 0.2076, 0.7617], ["H", "1a", 0.8976, 0.7481, 0.2353], ["H", "1a", 0.9232, 0.9395, 0.7349], ["H", "1a", 0.9198, 1.0316, 0.233], ["B", "1a", 0.3119, 0.3432, 0.9563], ["B", "1a", 0.353, 0.1617, 0.4163], ["B", "1a", 0.4028, 0.4138, 0.7477], ["B", "1a", 0.4158, 0.9181, 0.2393], ["B", "1a", 0.4949, 0.6029, 0.9089], ["B", "1a", 0.493, 0.4109, 0.5218], ["B", "1a", 0.5301, 0.9153, 0.0144], ["B", "1a", 0.5754, 0.7247, 0.4329], ["B", "1a", 0.8715, 0.5236, 0.9949], ["B", "1a", 0.9055, 0.3313, 0.4746], ["O", "1a", 0.0163, 0.7919, 0.2487], ["O", "1a", 0.0963, 0.3571, 0.0148], ["O", "1a", 0.1381, 0.1691, 0.4789], ["O", "1a", 0.3097, 0.3139, 0.8276], ["O", "1a", 0.3185, 0.5623, 0.9772], ["O", "1a", 0.3363, 0.1367, 0.2852], ["O", "1a", 0.3727, 0.372, 0.4266], ["O", "1a", 0.3987, 0.3584, 0.6333], ["O", "1a", 0.4004, 0.881, 0.1228], ["O", "1a", 0.4413, 0.8475, 0.9156], ["O", "1a", 0.441, 0.6571, 0.5192], ["O", "1a", 0.497, 0.5499, 0.7811], ["O", "1a", 0.5033, 0.7252, 0.3109], ["O", "1a", 0.5109, 0.1457, 0.0079], ["O", "1a", 0.5511, 0.9525, 0.4603], ["O", "1a", 0.7306, 0.4449, 0.9512], ["O", "1a", 0.7499, 0.2541, 0.5118], ["O", "1a", 0.7867, 0.7529, 0.0234], ["O", "1a", 0.8305, 0.5535, 0.4344], ["O", "1a", 0.8507, 0.2111, 0.2076], ["O", "1a", 0.8512, 0.7934, 0.6846], ["O", "1a", 0.9887, 0.0471, 0.7706]], "relaxed_in": "r²SCAN", "starting_structure": "a measured one from the Crystallography Open Database", "slab": {"atoms": 84, "thickness_A": 22.6, "surface_cell": {"a": 6.51, "b": 6.5, "gamma": 118.6}}}, "values": {"mean_surface_energy_J_per_m2": null, "ionisation_energy_eV": null, "electron_affinity_eV": null}, "ground_state": {"method": "r²SCAN", "program": "dft", "energy_above_hull_meV_per_atom": 0, "magnetic_order": "none"}, "notes_on_the_results": {"notes": ["As cut, the slab has an electric field inside, from a polar cut or from charge that passes between its sides, and it wasn't relaxed. Another termination of this face needn't have one. Such a field tilts a slab's levels, and makes its energy depend on its thickness. So its figures are unreliable, and none is given as a value."], "on_the_method": {"known_error": "None applies, since it gives no value."}}, "run_times": {"this_property": ["The learned potential PET-OMat, first guess at the structure, which DFT may not use (42 atoms): 25 s on 4 vCPUs (AMD EPYC).", "The learned potential PET-OMat, screening and relaxations of candidate slabs, 7 runs: from 3.5 min (at most 128 atoms, 1 face) to 22 min (at most 128 atoms, 13 faces) on 16 vCPUs (AMD EPYC), summing to 59 min.", "r²SCAN single point, 30 runs: from 15 s (42 atoms, 40 k-points) to 13 min (210 atoms, 45 k-points, cell with vacuum) on 16 vCPUs, summing to 90 min.", "r²SCAN single point with band energies, 2 runs (42 atoms, bands at 1 k-point): 11 s (24 k-points) and 11 s (18 k-points) on 16 vCPUs (AMD EPYC).", "HSE06 single point with band energies (42 atoms, 18 k-points, bands at 2 k-points): 41 s on 16 vCPUs (Intel Xeon).", "Together these used 40 vCPU-hours.", "These runs were for 10 cuts of its faces together."]}}